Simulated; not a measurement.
{"formula": "RuGa3", "space_group": "P4_2/mnm", "property": "effective masses", "method": {"name": "r²SCAN without spin–orbit coupling or phonons, as the bare bands' conductivity masses, averaged over each edge's carriers at 300 K", "program": "The DFT code and BoltzTraP2 26.3.1", "known_error": "We have no test on the edges of a gap that may lie between d levels, whose masses depend strongly on the functional."}, "notes": ["A carrier's mass is the harmonic mean over directions.", "The distance to the next band is the least at one k-point, among the states within 0.1 eV of the edge.", "Coordinates of k are in the reciprocal axes of the conventional cell.", "The remaining notes are on the crystal's structure and ground state.", "In an intermetallic compound, boride, carbide or silicide of a transition metal, the gap in r²SCAN can be too wide as well as too narrow."], "structure": {"cell": {"a": 6.46, "c": 6.728}, "sites": [["Ru", "4f", 0.1598, 0.1598, 0], ["Ga", "4c", 0, 0.5, 0], ["Ga", "8j", 0.3455, 0.3455, 0.2655]], "relaxed_in": "r²SCAN", "starting_structure": "a measured one from the Crystallography Open Database"}, "values": {"electron_mass_mₑ": 0.85, "electron_masses_by_direction_mₑ": {"in the ab plane": 1.0, "along c": 0.63}, "electron_density_of_states_mass_mₑ": 1.3, "effective_density_of_conduction_states_at_300_K_per_cm3": 3.5e+19, "conduction_bottom_at": "near k = (0.01, 0.01, 0.38)", "distance_to_the_next_conduction_band_eV": 0.0, "hole_mass_mₑ": 0.34, "hole_masses_by_direction_mₑ": {"in the ab plane": 0.38, "along c": 0.27}, "hole_density_of_states_mass_mₑ": 0.92, "effective_density_of_valence_states_at_300_K_per_cm3": 2.2e+19, "valence_top_at": "near k = (0.43, 0.43, 0.5)", "distance_to_the_next_valence_band_eV": 0.0}, "ground_state": {"method": "r²SCAN", "program": "dft", "energy_above_hull_meV_per_atom": 0, "magnetic_order": "none"}, "run_times": {"this_property": ["r²SCAN single point with band energies, 2 runs (16 atoms, 5×5×5 k-mesh): 14 s (bands at 1 k-point) and 27 s (bands at 30 k-points) on 4 vCPUs (AMD EPYC).", "r²SCAN single point with band energies, 5 runs (16 atoms, 5×5×5 k-mesh): from 20 s (bands at 162 k-points) to 71 s (bands at 238 k-points) on 16 vCPUs, summing to 3.7 min.", "BoltzTraP2, band interpolation and Boltzmann transport (16 atoms, 9 bands, 582 irreducible k-points): 13 s on 4 vCPUs (Intel Xeon).", "Together these used 62 vCPU-minutes."]}}